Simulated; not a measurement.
{"formula": "KNa2AuS2", "space_group": "Pnnm", "property": "band gap", "method": {"name": "HSE06, without phonons or spin–orbit coupling, but for the values that name the coupling", "program": "dft", "known_error": "In our tests on 150 semiconductors to which it gave 1 to 4 eV, HSE06 missed the measured gap by 0.3 eV on average, and was up to about 1 eV too narrow in ionic ones."}, "notes": ["HSE06's band edges were sought on its k-mesh, at points where the ground state's bands lie at or near their edges, and where its own levels pointed to a narrower gap. So a place that symmetry doesn't fix is usually taken from those bands, and is only rough.", "The change that spin–orbit coupling makes to the gap is from HSE06 made self-consistent with it.", "In our tests on 16 gaps under 4 eV, HSE06 with the coupling was 0.2 eV narrower than measured on average, and it can be 1 eV narrower in an ionic crystal.", "Coordinates of k are in the reciprocal axes of the conventional cell."], "caution": "The crystal's structure or ground state is in some doubt; see the notes after the results.", "values": {"band_gap_eV": 3.66, "gap_type": "indirect", "valence_top_at": "zone-boundary point k = (0.5, 0.5, 0)", "conduction_bottom_at": "near k = (0.31, 0.38, 0.5)", "least_direct_gap_eV": 3.8, "least_direct_gap_at": "zone-boundary point k = (0.5, 0.5, 0.5)", "band_gap_with_spin_orbit_eV": 3.54, "least_direct_gap_with_spin_orbit_eV": 3.69}, "structure": {"cell": {"a": 7.41, "b": 7.565, "c": 5.025}, "sites": [["K", "2a", 0, 0, 0], ["Na", "4g", 0.362, 0.2612, 0], ["Au", "2c", 0, 0.5, 0], ["S", "4g", 0.2694, 0.6533, 0]], "relaxed_in": "r²SCAN+rVV10", "starting_structure": "a calculated one from the Alexandria database"}, "ground_state": {"method": "r²SCAN+rVV10", "program": "dft", "energy_above_hull_meV_per_atom": 28, "band_gap_eV": 2.95, "band_gap_with_spin_orbit_eV": 2.82, "magnetic_order": "none"}, "notes_on_the_results": {"notes": ["The remaining notes are on the crystal's structure and ground state.", "The crystal's relaxation moved far from the starting structure."]}, "run_times": {"this_property": ["HSE06 single point with band energies, 2 runs (12 atoms): 16 s (16 k-points, bands at 2 k-points) and 21 s (45 k-points, bands at 10 k-points) on 16 vCPUs (Intel Xeon).", "HSE06+SOC single point with band energies (12 atoms, 16 k-points, bands at 2 k-points): 37 s on 16 vCPUs (AMD EPYC).", "Together these used 20 vCPU-minutes."]}}